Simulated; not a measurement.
{"formula": "Cu2NiSn", "space_group": "Fm-3m", "property": "relaxed structure and ground state", "method": {"name": "vdW-DF3-opt2", "program": "VASP 6.6.1", "in_general": "The crystal is relaxed with density functional theory in VASP, a plane-wave PAW code, using vdW-DF3-opt2, a nonlocal van der Waals functional, with spin. DFT starts from a learned potential's guess (PET-MAD or PET-OMat) where that lies near the starting structure, and from the starting structure too where the guess goes far. A few collinear magnetic orders are tried wherever a moment survives, and the relaxation keeps the starting symmetry unless such an order lowers it. All this is at 0 K, for perfectly ordered crystals, without zero-point energy, spin–orbit coupling or a Hubbard U. VASP gives the energies, forces and stresses, and our own optimiser moves the atoms and the cell, with the stress corrected for the finite cutoff."}, "values": {"volume_Å3_per_atom": 13.71, "density_g_per_cm3": 9.22, "formation_energy_eV_per_atom": 0.038, "band_gap_eV": 0.0, "magnetic_order": "none"}, "structure": {"cell": {"a": 6.031}, "sites": [["Cu", "8c", 0.25, 0.25, 0.25], ["Ni", "4a", 0, 0, 0], ["Sn", "4b", 0.5, 0.5, 0.5]], "relaxed_in": "vdW-DF3-opt2", "starting_structure": "a calculated one from the Materials Project", "before_relaxation": {"space_group": "Fm-3m", "cell": {"a": 6.051}, "sites": [["Cu", "8c", 0.25, 0.25, 0.25], ["Ni", "4a", 0, 0, 0], ["Sn", "4b", 0.5, 0.5, 0.5]]}}, "notes_on_the_results": {"notes": ["Relaxed Cu₂NiSn: space group Fm-3m, 4 atoms in the primitive cell, 13.71 Å³ per atom, 9.22 g/cm³", "Neighbours: Cu has 4 Sn at 2.61 Å, 4 Ni at 2.61 Å and 6 Cu at 3.02 Å. Ni has 8 Cu at 2.61 Å and 6 Sn at 3.02 Å. Sn has 8 Cu at 2.61 Å and 6 Ni at 3.02 Å.", "Formation energy: 0.038 eV per atom, from fcc Cu (space group Fm-3m), ferromagnetic fcc Ni (space group Fm-3m) and white Sn (space group I4_1/amd; vdW-DF3-opt2 puts this form 13 meV per atom lower than grey Sn).", "Magnetism: no moments. No lower state came from starting with parallel or opposed spins.", "Band gap (vdW-DF3-opt2): none, so it is a metal. The density of states at the Fermi level, averaged over about 0.1 eV, is 0.42 per eV per atom."]}, "run_times": {"this_calculation": ["The learned potential PET-OMat, first guess at the structure, which DFT may not use (4 atoms): 7 s on 4 vCPUs (Intel Xeon).", "VASP, vdW-DF3-opt2 single point, 8 runs (light settings): from 19 s (4 atoms, 432 k-points) to 2.0 min (8 atoms, 256 k-points, spin-polarised) on 16 vCPUs, summing to 7.1 min.", "The learned potential PET-OMat, finite-difference Hessian to precondition DFT's relaxation, 2 runs (4 atoms): 8 s each on 4 vCPUs (Intel Xeon).", "VASP, vdW-DF3-opt2 relaxation, 2 runs (4 atoms, 3 steps): 52 s (7×7×7 k-mesh) and 2.7 min (2,000 k-points) on 16 vCPUs (AMD EPYC).", "VASP, vdW-DF3-opt2 single point with band energies (4 atoms, 9×9×9 k-mesh, bands at 83 k-points): 63 s on 16 vCPUs (Intel Xeon).", "Together these used 3.2 vCPU-hours."]}}